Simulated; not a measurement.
{"formula": "Ta3Mn3N", "space_group": "I4_1md", "property": "a calculation that gave no result", "of": {"calculation": "small strains"}, "method": {"name": "small strains, for the crystal as relaxed in r²SCAN", "program": "The DFT code for the ground state"}, "notes": ["The remaining notes are on the crystal's structure and ground state.", "r²SCAN can give a metal moments that are too large, or that the real one lacks, and can choose the wrong order.", "r²SCAN's large moments on Mn made several metals' volumes over 5% too large in our tests."], "caution": "The crystal's structure or ground state is in some doubt; see the notes after the results.", "structure": {"cell": {"a": 8.16, "c": 11.522}, "sites": [["Ta", "4a", 0, 0, 0], ["Ta", "4a", 0, 0, 0.3806], ["Ta", "16c", 0.1865, 0.1898, 0.1803], ["Mn", "8b", 0, 0.1686, 0.5961], ["Mn", "8b", 0, 0.2385, 0.813], ["Mn", "8b", 0, 0.3405, 0.0068], ["N", "8b", 0, 0.247, 0.3077]], "relaxed_in": "r²SCAN", "starting_structure": "a calculated one from the Materials Cloud three-dimensional crystals database, as copied in the data set Massive Atomic Diversity"}, "ground_state": {"method": "r²SCAN", "program": "dft", "energy_above_hull_meV_per_atom": 0, "magnetic_order": "ferrimagnetic", "kind_of_order_is_decided_in_this_method": false}, "notes_on_the_results": {"notes": ["A strained cell's calculation didn't finish.", "The remaining notes are on the crystal's structure and ground state.", "The crystal's relaxation began in space group Fd-3m with 28 atoms in the primitive cell, and didn't keep that symmetry.", "The magnetic order is undecided, since the runs disagree on how the lowest states rank."]}, "run_times": {"this_calculation": ["r²SCAN relaxation in a fixed cell for the elastic constants, unfinished (28 atoms, 9×9×9 k-mesh, spin-polarised): 8.0 h on 16 vCPUs (AMD EPYC)."]}}